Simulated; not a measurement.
{"formula": "Ba2PdGe", "space_group": "R3m", "property": "band gap", "method": {"name": "HSE06, without phonons or spin–orbit coupling", "program": "dft", "known_error": "In our tests HSE06 closed several narrow gaps, of up to 0.3 eV, and an optical one of 0.75 eV. A zero can also be false where the real crystal has a lower symmetry."}, "structure": {"cell": {"a": 4.494, "c": 26.393}, "sites": [["Ba", "3a", 0, 0, 0], ["Ba", "3a", 0, 0, 0.1584], ["Pd", "3a", 0, 0, 0.4125], ["Ge", "3a", 0, 0, 0.7459]], "relaxed_in": "r²SCAN+rVV10", "starting_structure": "a calculated one from the Alexandria database"}, "values": {"band_gap_eV": 0.0}, "ground_state": {"method": "r²SCAN+rVV10", "program": "dft", "energy_above_hull_meV_per_atom": 53, "band_gap_eV": 0.0, "magnetic_order": "none"}, "run_times": {"this_property": ["HSE06 single point with band energies (4 atoms, 100 k-points, bands at 7 k-points): 22 s on 16 vCPUs (AMD EPYC)."]}}